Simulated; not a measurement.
{"formula": "Zr6AlP2", "space_group": "P-62m", "property": "relaxed structure and formation energy", "method": {"name": "r²SCAN", "program": "dft", "known_error": "On compounds other than oxides and halides in our tests, it missed measured formation enthalpies by 0.06 eV per atom and volumes by 1.6% on average. Its competing phases and elements may have used any of our builds. Put on one zero, their energies agreed within 0.13 meV per atom in nine of ten, but about one magnetic run in fifty ended in another state."}, "notes": ["A learned potential took the relaxation's first steps, and DFT finished it. No distortion of lower symmetry was looked for, except any that an order of spins or orbitals brings, so the crystal may be unstable against one.", "The hull is built from a list of measured and predicted phases of these elements, in the same method. Most of those were relaxed by a learned potential and then loosely by DFT, which in a few left the potential's cell as it was.", "In our tests the cohesive energies of 22 transition metals missed by 0.4 eV per atom on average, and a compound carries its elements' errors in proportion.", "The states at the Fermi level are averaged over about 0.1 eV.", "A label such as Zr1 counts that element's sites, in the structure's order.", "The formation energy is relative to ω-Zr (lower in r²SCAN than its usual form), fcc Al and black P (measured enthalpies usually start from red P or else from white P, which lies higher).", "Our list of phases has no other structure of this formula, so none was compared."], "structure": {"cell": {"a": 7.258, "c": 3.861}, "sites": [["Zr", "3f", 0.4138, 0, 0], ["Zr", "3g", 0.7412, 0, 0.5], ["Al", "1a", 0, 0, 0], ["P", "2d", "1/3", "2/3", 0.5]], "relaxed_in": "r²SCAN", "before_relaxation": {"source": "a calculated one from the Alexandria database", "space_group": "P-62m", "cell": {"a": 7.278, "c": 3.857}, "sites": [["Zr", "3f", 0.4143, 0, 0], ["Zr", "3g", 0.7405, 0, 0.5], ["Al", "1a", 0, 0, 0], ["P", "2d", "1/3", "2/3", 0.5]]}}, "values": {"formation_energy_eV_per_atom": -0.875, "energy_above_hull_meV_per_atom": 68, "cohesive_energy_eV_per_atom": 5.82, "band_gap_eV": 0.0, "states_at_fermi_level_per_eV_per_atom": 0.27, "unenhanced_sommerfeld_coefficient_mJ_per_K2_per_mol_of_atoms": 0.64, "density_g_per_cm3": 6.0, "volume_Å3_per_atom": 19.57, "magnetic_order": "none", "dimensions_of_bonding": 3, "is_polar": false, "nearest_neighbours_Å": {"Zr–Al": 2.69, "Zr–P": 2.73}, "neighbours": {"Zr1": "4 P at 2.92 Å, 1 Al at 3.00 Å and 12 Zr (6 at 3.06 to 3.26 and 6 at 3.79 to 3.86 Å)", "Zr2": "2 Al at 2.69 Å, 2 P at 2.73 Å and 8 Zr (2 at 3.06, 2 at 3.25 and 4 at 3.26 Å)", "Al": "9 Zr (6 at 2.69 and 3 at 3.00 Å) [tricapped trigonal prism]", "P": "9 Zr (3 at 2.73 and 6 at 2.92 Å)"}, "shortest_distances_of_other_pairs_Å": {"Al–Al": 3.86}, "lowest_mixture_of_other_formulas": [{"formula": "Zr3P", "space_group": "P4_2/n", "share_of_atoms": 0.415, "formation_energy_eV_per_atom": -0.944, "structure_is_from": "the Materials Project"}, {"formula": "Zr7P4", "space_group": "C2/m", "share_of_atoms": 0.326, "formation_energy_eV_per_atom": -1.286, "structure_is_from": "the Materials Project"}, {"formula": "Zr4Al3", "space_group": "P6/mmm", "share_of_atoms": 0.259, "formation_energy_eV_per_atom": -0.512, "structure_is_from": "the Materials Project"}], "energy_above_that_mixture_meV_per_atom": 68}, "notes_on_the_results": {"notes": ["Through its 4 P, Zr1 shares edges with 8 Zr, and corners with 16 Zr (Zr–P–Zr 70 to 138°). Through its 2 P, Zr2 shares edges with 2 Zr, and corners with 12 Zr (Zr–P–Zr 70 to 138°). That count leaves out Al.", "No lower state came from starting with parallel spins."]}, "run_times": {"relaxation_and_ground_state": ["The learned potential PET-MAD, first guess at the structure, which DFT may not use (9 atoms): 14 s on 4 vCPUs (AMD EPYC).", "r²SCAN single point, 5 runs (9 atoms): from 7 s (225 k-points, spin-polarised, light settings) to 21 s (637 k-points) on 4 vCPUs, summing to 63 s.", "r²SCAN relaxation (9 atoms, 250 k-points, 6 steps): 10 s on 4 vCPUs (AMD EPYC).", "r²SCAN single point with band energies (9 atoms, 360 k-points, bands at 128 k-points): 12 s on 16 vCPUs (Intel Xeon).", "Together these used 9.0 vCPU-minutes."]}}